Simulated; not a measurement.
{"formula": "C19H12BrN", "space_group": "P-1", "property": "spin–orbit splittings at the band edges", "method": {"name": "r²SCAN with spin–orbit coupling", "program": "dft", "known_error": "In our tests on 11 semiconductors with no atom heavier than tellurium, r²SCAN's split-off energies were typically 5% under the measured ones (in Carrier and Wei, arXiv:cond-mat/0403409), while its gaps are usually too narrow, and its spin splittings have had only one test against measurement (Sakano et al., arXiv:1205.3005)."}, "notes": ["The bands, and so the gap, were made self-consistent with spin–orbit coupling, with no atom moved.", "The crystal has an inversion, which with time reversal keeps every level twofold, so no band's spins are split.", "Coordinates of k are in the reciprocal axes of the conventional cell.", "The remaining notes are on the crystal's structure and ground state.", "In a crystal of molecules, the gap in r²SCAN+rVV10 was typically 35 to 45% narrower than by G₀W₀ in our tests."], "structure": {"cell": {"a": 3.89, "b": 11.519, "c": 15.213, "alpha": 105.97, "beta": 94.25, "gamma": 90.3}, "sites": [["C", "2i", 0.0089, 0.1736, 0.3664], ["C", "2i", 0.0185, 0.355, 0.3106], ["C", "2i", 0.0649, 0.7028, 0.6217], ["C", "2i", 0.0705, 0.881, 0.5653], ["C", "2i", 0.1643, 0.108, 0.2845], ["C", "2i", 0.1654, 0.2935, 0.2337], ["C", "2i", 0.2189, 0.6386, 0.5425], ["C", "2i", 0.2182, 0.8159, 0.4878], ["C", "2i", 0.2405, 0.169, 0.2187], ["C", "2i", 0.2877, 0.3403, 0.7339], ["C", "2i", 0.2935, 0.6938, 0.4764], ["C", "2i", 0.3491, 0.7029, 0.116], ["C", "2i", 0.3689, 0.9291, 0.1974], ["C", "2i", 0.3745, 0.2237, 0.7334], ["C", "2i", 0.3958, 0.1028, 0.1406], ["C", "2i", 0.391, 0.4364, 0.8093], ["C", "2i", 0.4223, 0.5851, 0.1156], ["C", "2i", 0.4443, 0.8013, 0.1911], ["C", "2i", 0.4584, 0.9825, 0.129], ["H", "2i", 0.0124, 0.9753, 0.5751], ["H", "2i", 0.0369, 0.5499, 0.6773], ["H", "2i", 0.1348, 0.3551, 0.6756], ["H", "2i", 0.2308, 0.3383, 0.1828], ["H", "2i", 0.2773, 0.5445, 0.5348], ["H", "2i", 0.2794, 0.8587, 0.4354], ["H", "2i", 0.2929, 0.1479, 0.6755], ["H", "2i", 0.3335, 0.5107, 0.0574], ["H", "2i", 0.3245, 0.5281, 0.8109], ["H", "2i", 0.4144, 0.6436, 0.4159], ["H", "2i", 0.4135, 0.0698, 0.9292], ["H", "2i", 0.4706, 0.1482, 0.0909], ["N", "2i", 0.2322, 0.9905, 0.2732], ["Br", "2i", 0.1053, 0.7234, 0.0076]], "relaxed_in": "r²SCAN+rVV10", "starting_structure": "a measured one from the Crystallography Open Database"}, "values": {"r²SCAN_gap_without_the_coupling_eV": 2.78, "r²SCAN_gap_with_the_coupling_eV": 2.78, "valence_top_at": "zone-boundary point k = (0, 0, 0.5)", "conduction_bottom_at": "zone-boundary point k = (0, 0.5, −0.5)", "valence_spin_splitting_meV": 0, "valence_spin_splitting_coefficient_α_eV_Å": 0, "conduction_spin_splitting_meV": 0, "conduction_spin_splitting_coefficient_α_eV_Å": 0}, "ground_state": {"method": "r²SCAN+rVV10", "program": "dft", "energy_above_hull_meV_per_atom": 218, "magnetic_order": "none"}, "notes_on_the_results": {"notes": ["Without the coupling, neither edge is a threefold level that lies clear of the other bands, so no split-off energy is given."]}, "run_times": {"this_property": ["r²SCAN single point, 2 runs (66 atoms): 25 s (20 k-points) and 38 s (72 k-points) on 16 vCPUs (Intel Xeon).", "r²SCAN single point with band energies, 2 runs (66 atoms, 20 k-points): 31 s (bands at 45 k-points) and 60 s (bands at 104 k-points) on 16 vCPUs (Intel Xeon).", "r²SCAN+SOC single point with band energies (66 atoms, 20 k-points, with a search for the band edges over many further k-points): 42 s on 16 vCPUs (Intel Xeon).", "Together these used 52 vCPU-minutes."]}}